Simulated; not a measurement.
{"title": "F• breaking the Si–Si chain bond of (*Si)(*SiF)₂SiF, on Si(110), with one F on each top Si atom", "sort": "a radical's attack on a chain bond", "process": "chemical etching, by neutral molecules or atoms in a vacuum, with no ions, light or solvent", "equation": "(*Si)(*SiF)₂SiF + F(g) → Si49–F85–Si58, with the radical bridging the two atoms whose bond has parted", "notation": "A star marks an atom that is bound to the rest of the solid, a dot a dangling bond, and (g) one molecule or atom in the gas.", "surface": "Si(110), with one F on each top Si atom. It was made from the H-ended face, with F in place of each H.", "molecules": ["F, fluorine atom"], "series": [{"series": "A radical breaks one of a surface atom's bonds (the surface: Si(110), with one F on each top Si atom; the site: 1; the bond: to *SiF (a chain bond); the atom's end groups: F; the atom's bonds to the solid: 3; the atom that the radical attacks: the reacting one)", "what_changes": "the etchant", "here": "F"}, {"series": "A radical breaks one of a surface atom's bonds (the etchant: F; the surface: Si(110), with one F on each top Si atom; the site: 1; the atom's end groups: F; the atom's bonds to the solid: 3; the atom that the radical attacks: the reacting one; the kind of bond: one to the solid)", "what_changes": "the bond", "here": "to *SiF (a chain bond)"}, {"series": "A radical breaks one of a surface atom's bonds (the etchant: F; the atom's end groups: F; the atom's bonds to the solid: 3; the atom that the radical attacks: the reacting one; the kind of bond: one to the solid)", "what_changes": "the surface and its site, and where an atom has unlike bonds the one that breaks", "here": "Si(110), with one F on each top Si atom; site 1; (*Si)(*SiF)₂SiF; bond to *SiF (a chain bond)"}, {"series": "A radical breaks one of a surface atom's bonds (the etchant: F; the surface: Si(110), with one F on each top Si atom; the site: 1; the atom's end groups at first: F; the atom that the radical attacks: the reacting one; the kind of bond: one to the solid; the earlier steps' gas: F₂)", "what_changes": "the number of earlier steps on that atom, and where an atom has unlike bonds the one that breaks", "here": "0, (*Si)(*SiF)₂SiF, bond to *SiF (a chain bond)"}], "method": {"slab": "The slab was cut from the bulk crystal, with 5 atomic layers and an H-capped back. The lowest layer and its H are held. For this record DFT relaxed all but the 24 held atoms of the slab's 84 (Si₆₀H₁₂F₁₂), in a periodic cell of 11.53 by 10.87 Å at 90° (1.25 nm²) that is 25 Å high.", "dft": "Plane-wave PAW DFT, with a cutoff of 570 eV (around which the plane waves fade out), a 2×2 mesh of k-points shifted from Γ by 0.5 and 0.5 of a step, Gaussian smearing of 0.01 eV and a dipole correction. Each gas is one molecule in a box, at the same cutoff. Structures were converged on r²SCAN+rVV10's own forces, to 0.03 eV/Å unless a doubt says otherwise, by our optimiser, in which a learned potential only chooses the next point. Each energy is then a single point with a search for lower electronic states, magnetic ones included. The values in HSE06-D3(BJ), rev-vdW-DF2 and RPBE are such single points on r²SCAN+rVV10's structures, and not those methods' own minima or saddles. RPBE has no dispersion term, so can put a state that dispersion binds, as it does a large adsorbed molecule, far too high.", "search": "Paths were searched with the potential PET-MAD (PET-MAD-S 1.6, learned from r²SCAN without spin), with D3(BJ) added. From 2 choices of reacting atoms it relaxed 96 poses with the bonds half made, tried to climb from 4 of them to saddles, and drove the bonds from 10 other starts, and found 5 paths, repeats included. One of the lowest paths was then tried in DFT. A path, or another reaction altogether, may exist. Beside those counts, a second search from 22 new starts, with another learned potential, offered DFT no further path. Paths that begin after some other reaction were refused. That was so for 5 of the first search's tries, so another reaction may come first. Products with no other broken bond were also sought from every side of the bond. In a further try DFT led the etchant to the bond along 5 open lines, which PET-MAD had helped to choose. On a line, one of the etchant's atoms was held near points 0.2 Å apart while the rest relaxed roughly, and was then let go. Saddles were sought freely from the humps of any line that ended as asked. Of 5 starts, 2 gave the step's new bonds with no other change, and 3 took the etchant to another atom or bond. DFT then repeated 3 refused starts, from this try or the earlier searches, with the same step at any atom that is equivalent by symmetry now counting. That gave no whole path that could be used.", "zero_point_terms": "They are harmonic, from the vibrations of 9 atoms at and around the reacting bonds, with all the others held.", "warnings": "The optimiser's points go through the program's interface for dynamics, which can warn of a trajectory's energy whenever the search jumps to an unrelated structure. A real change of electronic state at a given structure shows against its single point, and is then listed as a doubt."}, "known_errors": ["For five abstractions of H from silanes and germane by H or Br atoms in the gas, whose measured activation energies are 0.03 to 0.22 eV, r²SCAN+rVV10 and HSE06-D3(BJ) gave no barrier, and CCSD(T) on r²SCAN+rVV10's paths was 67% too low, so all missed our mark. The highest step of one atom's removal didn't predict the measured activation energies of eight whole etches of Si and SiO₂, and missed our mark. Three of those, all by halogens or their atoms, had a stage for which no path to a stable product was found, and the other five were off by 0.8 eV on average (about 80%).", "In a random 44 steps with a whole barrier, a harder search from another seed moved that by a mean 0.04 eV (3%), and lowered no highest saddle by over 0.05 eV, but in two it found only a barrier 0.3 or 0.5 eV (5 or 48%) higher. Of eight with a partial or stray path, it lowered one by 1.05 eV (75% of those barriers' mean). Of 11 with no barrier, it gave a saddle in one. ", "Energies are electronic ones, extrapolated to no smearing, with no zero-point, thermal or entropy terms and no spin–orbit coupling. They hold for this slab and coverage, and the slab's size wasn't varied for this case.", "So the lack of a path doesn't show that this step is hard."], "doubts": ["Semilocal DFT spreads an unpaired electron too widely, which usually lowers a radical's barriers, and can remove them.", "Some of these results are doubtful; see the notes after them."], "reacting_bonds": {"mechanism_searched": "The radical binds to the reacting Si atom, and the bond parts. An attack on the bond's other atom is another step.", "where_the_product's_search_began": "directly", "bonds_to_form": ["Si49–F85"], "bonds_to_break": ["Si49–Si58"]}, "outcome": "No path for this step was found, so the barrier is unknown. The search ended thus: “A fragment took another site first.” The product is the lowest that a separate search with the potential found, relaxed by DFT.", "values": [{"quantity": "barrier", "definition": "No path was found.", "eV": null}, {"quantity": "reaction energy", "definition": "The energy of the surface after the step less that of the reactants apart. It's negative where the step releases energy.", "eV": {"r²SCAN+rVV10": -2.93, "HSE06-D3(BJ)": -2.58, "rev-vdW-DF2": -3.04, "RPBE": -2.32}, "agreement": "The slab's 3 methods with dispersion agree on the sign, and span 0.46 eV, or 16% of r²SCAN+rVV10's value. RPBE, without dispersion, has the same sign as r²SCAN+rVV10.", "zero_point_term_to_add_eV": {"r²SCAN+rVV10": 0.05}}], "states": {"about": "All of these are r²SCAN+rVV10's, unless a key names another method. An atom's number is its place in the cell, and a bonded neighbour is any atom within about 1.3 times the sum of the covalent radii, which at a saddle can be a mere contact. Energies count from the surface before the step, with any arriving gas far away. Bader's charges are left out where their basins were doubtful, and on a slab with covalent bonds between like atoms, where their signs can mislead. Löwdin's are on another scale, and are too positive by the electrons that their orbitals miss, as their mean shows. Atoms' moments are Hirshfeld's. A slab's gap and edges are those of the whole thin slab at its k-points, surface states and underside included, so they aren't the material's own. Those points omit Γ, so they can overstate even the slab's gap, and serve only to compare states. The dipole is the whole cell's, and is positive where its positive end is on top.", "in_order": [{"state": "the surface before the step", "is": "a minimum", "lengths_Å": {"Si49–Si58": 2.35}, "bonded_neighbours_Å": {"Si49": "F73 1.60, Si56 2.35, Si58 2.35, Si46 2.36", "Si58": "F82 1.60, Si51 2.35, Si49 2.35, Si40 2.36"}, "loewdin_charges_e": {"Si49": 0.64, "Si58": 0.64, "mean of all atoms": 0.05}, "gap_eV": {"r²SCAN+rVV10": 1.99, "HSE06-D3(BJ)": 2.42}, "band_edges_from_the_vacuum_eV": {"r²SCAN+rVV10": {"highest_filled": -6.98, "lowest_empty": -5.0}, "HSE06-D3(BJ)": {"highest_filled": -7.35, "lowest_empty": -4.93}}, "dipole_e_Å": -1.2}, {"state": "the arriving gas", "is": "an atom of F", "bonded_neighbours_Å": {"F85": "none"}, "loewdin_charges_e": {"F85": 0.0, "mean of all atoms": 0.0}, "moments_muB": {"molecule": 1.0, "F85": 1.0}}, {"state": "the surface after the step", "is": "a minimum", "energy_eV": -2.93, "lengths_Å": {"Si49–F85": 1.78, "Si49–Si58": 3.18}, "bonded_neighbours_Å": {"Si49": "F73 1.58, F85 1.78, Si56 2.31, Si46 2.32", "Si58": "F82 1.58, F85 1.78, Si51 2.31, Si40 2.32", "F85": "Si49 1.78, Si58 1.78"}, "loewdin_charges_e": {"Si49": 0.99, "Si58": 0.99, "F85": -0.39, "mean of all atoms": 0.05}, "moments_muB": {"cell": 1.0, "Si49": 0.11, "Si58": 0.11}, "gap_eV": {"r²SCAN+rVV10": 0.13, "HSE06-D3(BJ)": 0.3}, "band_edges_from_the_vacuum_eV": {"r²SCAN+rVV10": {"highest_filled": -5.1, "lowest_empty": -4.96}, "HSE06-D3(BJ)": {"highest_filled": -5.19, "lowest_empty": -4.89}}, "dipole_e_Å": -1.07, "other_bonds_since_the_reactants": "Si58–F85 formed"}]}, "structures": {"about": "Positions in Å of the reacting groups and the atoms that hold them, with the vacuum along +z. The minima and saddles are r²SCAN+rVV10's. The slab is periodic in its plane, so two bonded atoms may be printed a cell apart.", "the surface before the step": "Si40 7.69 6.79 12.97; Si46 5.77 2.72 12.96; Si49 5.76 4.08 14.89; Si51 9.61 4.08 14.90; Si56 3.84 5.43 14.90; Si58 7.69 5.43 14.89; F73 5.77 3.13 16.18; F82 7.69 6.38 16.18", "the surface after the step": "Si40 7.65 6.82 12.94; Si46 5.80 2.69 12.94; Si49 5.40 3.88 14.89; Si51 9.70 4.01 14.86; Si56 3.76 5.50 14.86; Si58 8.05 5.63 14.89; F73 5.24 2.86 16.09; F82 8.20 6.64 16.09; F85 6.73 4.75 15.69"}, "notes_on_the_results": {"doubts": ["One of the potential's lowest adsorbed complexes reacted as DFT relaxed it, by this step or another, so there may be a way with no barrier.", "The single point of the surface after the step has a force of 0.22 eV/Å, where the run that made its structure had 0.03."]}, "run_times": ["r²SCAN+rVV10 relaxation, with the learned potential PET-MAD choosing the steps, 6 runs (84 to 85 atoms): 102 to 1,617 s each on 16 vCPUs (AMD EPYC, AMD EPYC 9755, Intel Xeon).", "r²SCAN+rVV10 single point, with a search for lower electronic states, 8 runs (84 to 85 atoms): 151 to 989 s each on 16 vCPUs (AMD EPYC, AMD EPYC 9755, Intel Xeon).", "search for the step's paths with the learned potential PET-MAD and D3(BJ), 2 runs (85 atoms): 248 to 851 s each on 16 vCPUs (AMD EPYC).", "starts for a second search with the learned potential PET-MAD and D3(BJ), 2 runs (85 atoms): 119 to 155 s each on 8 vCPUs (AMD EPYC).", "searches for saddles and their ends with a learned potential, and not DFT, 2 runs (85 atoms): 30 to 49 s each on one shared H100.", "r²SCAN+rVV10 relaxation of a molecule in the DFT code, with the learned potential PET-MAD choosing the steps (1 atoms): 19 s on 8 vCPUs (AMD EPYC).", "r²SCAN+rVV10 single point of a molecule in the DFT code, with a search for lower electronic states (1 atoms): 22 s on 8 vCPUs (AMD EPYC).", "r²SCAN+rVV10 search for saddles and their ends in the DFT code, with the learned potential PET-MAD choosing the steps, 3 runs (85 atoms): 1,384 to 12,372 s each on 16 vCPUs (AMD EPYC).", "search for the lowest product with the learned potential PET-MAD and D3(BJ) (85 atoms): 200 s on 16 vCPUs (AMD EPYC).", "rev-vdW-DF2 single point of a molecule in the DFT code, with a search for lower electronic states (1 atoms): 17 s on 8 vCPUs (AMD EPYC).", "RPBE single point of a molecule in the DFT code, with a search for lower electronic states (1 atoms): 8 s on 8 vCPUs (AMD EPYC).", "HSE06-D3(BJ) single point of a molecule in the DFT code, with a search for lower electronic states (1 atoms): 10 s on 8 vCPUs (AMD EPYC).", "rev-vdW-DF2 single point, with a search for lower electronic states, 3 runs (84 to 85 atoms): 76 to 135 s each on 16 vCPUs (AMD EPYC, Intel Xeon).", "RPBE single point, with a search for lower electronic states, 3 runs (84 to 85 atoms): 77 to 123 s each on 16 vCPUs (Intel Xeon).", "HSE06-D3(BJ) single point, with a search for lower electronic states, 3 runs (84 to 85 atoms): 16 to 19 s each on one H100.", "r²SCAN+rVV10 force constants by finite differences in the DFT code, 4 runs (84 to 85 atoms): 564 to 3,363 s each on 16 vCPUs (AMD EPYC, Intel Xeon).", "r²SCAN+rVV10 force constants by finite differences in the DFT code (1 atoms): 24 s on 8 vCPUs (AMD EPYC).", "single points of a molecule or a capped cluster in HSE06-D3(BJ), ωB97M-V, r²SCAN+rVV10, in a triple-zeta basis, in the DFT code, 3 runs (1 to 24 atoms): 3 to 74 s each on 8 vCPUs (AMD EPYC, Intel Xeon).", "CCSD(T) of a molecule or a capped cluster in a triple-zeta basis, with MP2 in a quadruple-zeta one, in the DFT code (23 atoms): 307 s on 16 vCPUs (Intel Xeon).", "CCSD(T) of a molecule or a capped cluster in a triple-zeta basis, with MP2 in a quadruple-zeta one, in the DFT code (1 atoms): 5 s on 8 vCPUs (AMD EPYC).", "CCSD(T) of a molecule or a capped cluster in a triple-zeta basis, with MP2 in a quadruple-zeta one, in the DFT code (24 atoms): 287 s on 32 vCPUs (AMD EPYC).", "search for open lines to the bond with the learned potential PET-MAD and D3(BJ) (85 atoms): 600 s on 16 vCPUs (Intel Xeon).", "r²SCAN+rVV10 search for a direct attack in the DFT code, with the learned potential PET-MAD choosing the steps, 8 runs (85 atoms): 1,180 to 4,076 s each on 16 vCPUs (AMD EPYC, Intel Xeon).", "search for an intact product with the learned potential PET-MAD and D3(BJ) (85 atoms): 245 s on 16 vCPUs (Intel Xeon)."]}